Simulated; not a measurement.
{"formula": "PbBi2Se2S2", "space_group": "R-3m", "property": "effective masses", "method": {"name": "r²SCAN+rVV10 without spin–orbit coupling or phonons, as the bare bands' conductivity masses, averaged over each edge's carriers at 300 K", "program": "The DFT code and BoltzTraP2 26.3.1", "known_error": "In our tests on two lead chalcogenides, of whose gaps spin–orbit coupling takes much, masses without it were about four times the measured ones or more."}, "notes": ["A carrier's mass is the harmonic mean over directions.", "The distance to the next band is the least at one k-point, among the states within 0.1 eV of the edge.", "Coordinates of k are in the reciprocal axes of the conventional cell.", "The remaining notes are on the crystal's structure and ground state.", "The ground state's two gaps alone don't show whether spin–orbit coupling has inverted the bands.", "Without spin–orbit coupling, the gap in r²SCAN+rVV10 of a compound of Pb, Bi or Po can be far wider than the real one, as it is in PbTe and Bi₂Te₃.", "With spin–orbit coupling a gap in r²SCAN+rVV10 is usually too narrow, unless the bands are inverted, so it needn't be nearer the real one than the gap without."], "caution": "Some of these results are doubtful; see the notes after them.", "structure": {"cell": {"a": 4.122, "c": 39.239}, "sites": [["Pb", "3a", 0, 0, 0], ["Bi", "6c", 0, 0, 0.4243], ["Se", "6c", 0, 0, 0.1306], ["S", "6c", 0, 0, 0.2887]], "relaxed_in": "r²SCAN+rVV10", "starting_structure": "a guess, made by putting other elements into another crystal's structure, and relaxing or resizing it with learned potentials"}, "values": {"electron_mass_mₑ": 0.21, "electron_masses_by_direction_mₑ": {"in the ab plane": 0.16, "along c": 0.59}, "electron_density_of_states_mass_mₑ": 0.22, "effective_density_of_conduction_states_at_300_K_per_cm3": 2.6e+18, "conduction_bottom_at": "zone-boundary point k = (0, 0, 1.5)", "distance_to_the_next_conduction_band_eV": 0.86, "hole_mass_mₑ": 0.33, "hole_masses_by_direction_mₑ": {"in the ab plane": 0.29, "along c": 0.5}, "hole_density_of_states_mass_mₑ": 0.32, "effective_density_of_valence_states_at_300_K_per_cm3": 4.5e+18, "valence_top_at": "zone-boundary point k = (0, 0, 1.5)", "distance_to_the_next_valence_band_eV": 0.77}, "ground_state": {"method": "r²SCAN+rVV10", "program": "dft", "energy_above_hull_meV_per_atom": 1, "magnetic_order": "none"}, "notes_on_the_results": {"notes": ["Spin–orbit coupling, which is left out, takes much of HSE06's gap, so the real masses may be far from these, and even several times lighter.", "Spin–orbit coupling may invert these bands, which would make these masses false."]}, "run_times": {"this_property": ["r²SCAN+rVV10 single point with band energies, 3 runs (7 atoms, 64 k-points): from 7 s (bands at 42 k-points) to 26 s (bands at 107 k-points) on 4 vCPUs, summing to 41 s.", "r²SCAN+rVV10 single point with band energies, 3 runs (7 atoms, 64 k-points): from 5 s (bands at 128 k-points) to 8 s (bands at 320 k-points) on 16 vCPUs, summing to 21 s.", "BoltzTraP2, band interpolation and Boltzmann transport (7 atoms, 2 bands, 287 irreducible k-points): 15 s on 4 vCPUs (AMD EPYC).", "Together these used 9.3 vCPU-minutes."]}}